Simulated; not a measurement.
{"formula": "Ga4As3P", "space_group": "P-43m", "property": "elastic stiffness", "method": {"name": "r²SCAN, from the stresses under strains of about 1% with the atoms relaxed, at 0 K", "program": "dft", "known_error": "In our tests of r²SCAN on semiconductors and insulators without moments, the bulk modulus was typically 6% from the measured one (167 crystals), and the shear modulus 4%, mostly too high (57)."}, "notes": ["The constants are the independent ones, in Voigt's notation.", "The first three moduli are a polycrystal's, as Hill's means of Reuss's and Voigt's bounds, and they give the sound speeds and the Debye temperature. The hydrostatic bulk modulus is a single crystal's, in the limit of zero pressure. The minimum conductivity is Cahill's estimate of what vibrations alone would carry in the same solid fully disordered, at high temperature, and isn't the crystal's.", "An elastically stable crystal can still have unstable vibrations.", "The remaining notes are on the crystal's structure and ground state.", "The gap in r²SCAN is typically 20 to 30% too narrow, by our tests."], "structure": {"cell": {"a": 5.611}, "sites": [["Ga", "4e", 0.2457, 0.2457, 0.2457], ["As", "3c", 0, 0.5, 0.5], ["P", "1a", 0, 0, 0]], "relaxed_in": "r²SCAN", "starting_structure": "an ordered model of a disordered alloy, made by putting other elements into a structure from the Materials Project or the Crystallography Open Database and relaxing it with the learned potential PET-OMat"}, "values": {"bulk_modulus_GPa": 76.1, "shear_modulus_GPa": 50.1, "young_modulus_GPa": 123, "poisson_ratio": 0.23, "elastically_stable": true, "elastic_constants_GPa": {"C11": 123, "C12": 52.6, "C44": 63.3}, "density_g_per_cm3": 5.03, "hydrostatic_bulk_modulus_GPa": 76.1, "bulk_modulus_bounds_GPa": [76.1, 76.1], "shear_modulus_bounds_GPa": [48.1, 52.1], "universal_anisotropy_index": 0.42, "bulk_over_shear_modulus": 1.52, "young_moduli_along_x_y_z_GPa": [91.8, 91.8, 91.8], "linear_compressibilities_along_x_y_z_per_TPa": [4.38, 4.38, 4.38], "longitudinal_sound_speed_km_per_s": 5.33, "transverse_sound_speed_km_per_s": 3.16, "mean_sound_speed_km_per_s": 3.5, "debye_temperature_K": 371, "minimum_lattice_thermal_conductivity_W_per_m_K": 0.82}, "ground_state": {"method": "r²SCAN", "program": "dft", "energy_above_hull_meV_per_atom": 5, "magnetic_order": "none"}, "run_times": {"this_property": ["r²SCAN relaxation in a fixed cell for the elastic constants, 2 runs (8 atoms, 5×5×5 k-mesh, 4 steps): 22 to 26 s each on 4 vCPUs (AMD EPYC)."]}}